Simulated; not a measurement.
{"series": "Permittivity and gap: rock-salt SrO with n times 1 Be for Sr, with its cations in a quasi-random order, stress-free", "what_changes": "the share", "about": "These values are gathered from the members' own records, and the series may have further members that aren't given here. A pair of members is compared in the methods that have both. The methods disagree on it if two put it in opposite orders, each by more than any stated margin, and it's otherwise too close to tell if one is within that margin. Signs are counted likewise. A percentage is null where the mean size is within the margin. Agreement between methods doesn't show that they're right.", "quantities": [{"quantity": "1000 over the mean static permittivity", "methods_and_checks": [{"for": ["n = 0"], "about": "DFT in VASP at 0 K, in small ordered cells, from structures that the learned potential PET-MAD proposed. Each functional has its own relaxations. Of the checks against measurements that bear on such cells, r²SCAN+rVV10 passed 2 and missed none, as the members' records say."}, {"for": ["n = 1 in 16 formula units, Sr₁₅BeO₁₆", "n = 2 in 16 formula units, Sr₁₄Be₂O₁₆", "n = 4 in 16 formula units, Sr₁₂Be₄O₁₆"], "about": "DFT in VASP at 0 K, in small ordered cells, from structures that the learned potential PET-MAD proposed. Each functional has its own relaxations. Of the checks against measurements that bear on such cells, r²SCAN+rVV10 passed 2 and missed 1, as the members' records say. It missed the check of changes with doping and alloying. A doped cell is one arrangement in one shape of cell, either of which can decide the sign of a change."}], "members": [{"member": "n = 0", "r²SCAN+rVV10": 58.7, "PBEsol": 50.9, "LDA": 54.1}, {"member": "n = 1 in 16 formula units, Sr₁₅BeO₁₆", "note": "By formal charges, its ions' shifts give a polarisation in µC/cm² of 13.3 in r²SCAN+rVV10, 13.4 in PBEsol and 13.7 in the LDA.", "r²SCAN+rVV10": 64.5, "PBEsol": 56.9, "LDA": 60.7}, {"member": "n = 2 in 16 formula units, Sr₁₄Be₂O₁₆", "r²SCAN+rVV10": 71.1, "PBEsol": 63.7, "LDA": 68.1}, {"member": "n = 4 in 16 formula units, Sr₁₂Be₄O₁₆", "note": "As the cell repeats, its added Be atoms form endless rows of sites under 4 Å apart. By formal charges, its ions' shifts give a polarisation in µC/cm² of 15.1 in r²SCAN+rVV10, 14.9 in PBEsol and 15.3 in the LDA. Its own record lists a doubt.", "r²SCAN+rVV10": 84.8, "PBEsol": 78.1, "LDA": 82.7}], "agreement": {"margin": 0.7, "all methods": {"on_each_member's_sign": {"agree": 4, "disagree": 0}, "on_each_pair's_order": {"agree": 6, "disagree": 0}}, "PBEsol against r²SCAN+rVV10": {"on_each_member's_sign": {"agree": 4, "disagree": 0}, "on_each_pair's_order": {"agree": 6, "disagree": 0}, "mean_difference": -7.38, "mean_absolute_difference_as_percent_of_the_mean_size": 10.6, "mean_absolute_difference_in_changes_between_members_as_percent_of_their_mean_size": 4.1}, "LDA against r²SCAN+rVV10": {"on_each_member's_sign": {"agree": 4, "disagree": 0}, "on_each_pair's_order": {"agree": 6, "disagree": 0}, "mean_difference": -3.37, "mean_absolute_difference_as_percent_of_the_mean_size": 4.8, "mean_absolute_difference_in_changes_between_members_as_percent_of_their_mean_size": 9.8}}}, {"quantity": "the permittivity between fields of ±1 MV/cm along the most polarisable axis", "methods_and_checks": [{"for": ["n = 0"], "about": "DFT in VASP at 0 K, in small ordered cells, from structures that the learned potential PET-MAD proposed. Each functional has its own relaxations. For such cells it has no check against measurements."}, {"for": ["n = 1 in 16 formula units, Sr₁₅BeO₁₆", "n = 2 in 16 formula units, Sr₁₄Be₂O₁₆", "n = 4 in 16 formula units, Sr₁₂Be₄O₁₆"], "about": "DFT in VASP at 0 K, in small ordered cells, from structures that the learned potential PET-MAD proposed. Each functional has its own relaxations. For such cells it has no check against measurements. A doped cell is one arrangement in one shape of cell, either of which can decide the sign of a change."}], "members": [{"member": "n = 0", "r²SCAN+rVV10": 16.9, "PBEsol": 19.6, "LDA": 18.7}, {"member": "n = 1 in 16 formula units, Sr₁₅BeO₁₆", "r²SCAN+rVV10": 15.5, "PBEsol": 17.6, "LDA": 16.5}, {"member": "n = 2 in 16 formula units, Sr₁₄Be₂O₁₆", "r²SCAN+rVV10": 14.6, "PBEsol": 16.5, "LDA": 15.3}, {"member": "n = 4 in 16 formula units, Sr₁₂Be₄O₁₆", "note": "As the cell repeats, its added Be atoms form endless rows of sites under 4 Å apart. Its own record lists a doubt.", "r²SCAN+rVV10": 12.5, "PBEsol": 13.8, "LDA": 12.9}], "agreement": {"margin": 0.5, "all methods": {"on_each_member's_sign": {"agree": 4, "disagree": 0}, "on_each_pair's_order": {"agree": 6, "disagree": 0}}, "PBEsol against r²SCAN+rVV10": {"on_each_member's_sign": {"agree": 4, "disagree": 0}, "on_each_pair's_order": {"agree": 6, "disagree": 0}, "mean_difference": 2.0, "mean_absolute_difference_as_percent_of_the_mean_size": 13.4, "mean_absolute_difference_in_changes_between_members_as_percent_of_their_mean_size": 31.2}, "LDA against r²SCAN+rVV10": {"on_each_member's_sign": {"agree": 4, "disagree": 0}, "on_each_pair's_order": {"agree": 6, "disagree": 0}, "mean_difference": 0.975, "mean_absolute_difference_as_percent_of_the_mean_size": 6.6, "mean_absolute_difference_in_changes_between_members_as_percent_of_their_mean_size": 31.9}}}, {"quantity": "the gap, in eV", "methods_and_checks": [{"for": ["n = 0"], "about": "DFT in VASP at 0 K, in small ordered cells, from structures that the learned potential PET-MAD proposed. Each functional has its own relaxations, but for the hybrids and any G₀W₀, which are on the r²SCAN+rVV10 structures. Of the checks against measurements that bear on such cells, HSE06 passed 1 and missed none, as the members' records say."}, {"for": ["n = 1 in 16 formula units, Sr₁₅BeO₁₆", "n = 2 in 16 formula units, Sr₁₄Be₂O₁₆", "n = 4 in 16 formula units, Sr₁₂Be₄O₁₆"], "about": "DFT in VASP at 0 K, in small ordered cells, from structures that the learned potential PET-MAD proposed. Each functional has its own relaxations, but for the hybrids and any G₀W₀, which are on the r²SCAN+rVV10 structures. Of the checks against measurements that bear on such cells, HSE06 passed 1 and missed none, as the members' records say. A doped cell is one arrangement in one shape of cell, either of which can decide the sign of a change."}], "members": [{"member": "n = 0", "r²SCAN+rVV10": 3.75, "PBEsol": 3.19, "LDA": 3.11, "HSE06": 4.81, "dielectric-dependent hybrid": 5.62, "G₀W₀": 5.32}, {"member": "n = 1 in 16 formula units, Sr₁₅BeO₁₆", "r²SCAN+rVV10": 3.87, "PBEsol": 3.33, "LDA": 3.24, "HSE06": 4.95, "dielectric-dependent hybrid": 5.81}, {"member": "n = 2 in 16 formula units, Sr₁₄Be₂O₁₆", "r²SCAN+rVV10": 4.08, "PBEsol": 3.56, "LDA": 3.48, "HSE06": 5.12, "dielectric-dependent hybrid": 6.02}, {"member": "n = 4 in 16 formula units, Sr₁₂Be₄O₁₆", "note": "As the cell repeats, its added Be atoms form endless rows of sites under 4 Å apart. Its own record lists a doubt.", "r²SCAN+rVV10": 3.9, "PBEsol": 3.39, "LDA": 3.48, "HSE06": 4.96, "dielectric-dependent hybrid": 5.99}], "agreement": {"margin": 0.02, "all methods": {"on_each_member's_sign": {"agree": 4, "disagree": 0}, "on_each_pair's_order": {"agree": 4, "disagree": 0, "too_close_to_tell": 2}}, "PBEsol against r²SCAN+rVV10": {"on_each_member's_sign": {"agree": 4, "disagree": 0}, "on_each_pair's_order": {"agree": 6, "disagree": 0}, "mean_difference": -0.532, "mean_absolute_difference_as_percent_of_the_mean_size": 13.7, "mean_absolute_difference_in_changes_between_members_as_percent_of_their_mean_size": 16.7}, "LDA against r²SCAN+rVV10": {"on_each_member's_sign": {"agree": 4, "disagree": 0}, "on_each_pair's_order": {"agree": 5, "disagree": 0, "too_close_to_tell": 1}, "mean_difference": -0.573, "mean_absolute_difference_as_percent_of_the_mean_size": 14.7, "mean_absolute_difference_in_changes_between_members_as_percent_of_their_mean_size": 67.6}, "HSE06 against r²SCAN+rVV10": {"on_each_member's_sign": {"agree": 4, "disagree": 0}, "on_each_pair's_order": {"agree": 5, "disagree": 0, "too_close_to_tell": 1}, "mean_difference": 1.06, "mean_absolute_difference_as_percent_of_the_mean_size": 27.2, "mean_absolute_difference_in_changes_between_members_as_percent_of_their_mean_size": 11.8}, "dielectric-dependent hybrid against r²SCAN+rVV10": {"on_each_member's_sign": {"agree": 4, "disagree": 0}, "on_each_pair's_order": {"agree": 6, "disagree": 0}, "mean_difference": 1.96, "mean_absolute_difference_as_percent_of_the_mean_size": 50.3, "mean_absolute_difference_in_changes_between_members_as_percent_of_their_mean_size": 64.7}}}]}